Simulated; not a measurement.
{"formula": "CuZn2InS4", "space_group": "I-42m", "property": "point defect", "of": {"defect": "Zn on In's site"}, "method": {"name": "HSE06 supercell at one k-point, with the atoms held where r²SCAN left them after a search in PBEsol, and corrected for its size", "program": "VASP 6.6.1, with our DFT code for the band gap and the permittivities, our DFT code for the step to the valence-band top, and pydefect 0.10.1 for the correction", "known_error": "This sort of defect wasn't checked systematically, but donors' levels deeper than 0.1 eV were 0.3 eV from measured ones on average, and anion vacancies' 0.5 eV; it binds localised holes less deeply than our study in r²SCAN, by up to 2 eV in the widest gaps. Any check of this hybrid's levels against measurement, here or in the notes, used r²SCAN's step from the supercell's highest filled level to the valence-band top. None was repeated with the hybrid's own step, which is used here. That step is calculated in our DFT code, and is taken to be the same in VASP."}, "notes": ["Charges from +1 to −1 were calculated, in a supercell of 48 atoms whose images lie 10.2 Å apart. There, at one mean-value k-point, away from Γ, VASP relaxed seven defect structures with PBEsol, and then, with r²SCAN, the best at each charge that the defect held. A relaxation stops, often at its first step in the second functional, once it is predicted to gain under 4 meV more in the first or 8 meV in the second, and that gain is counted. One that runs out of steps may have up to 50 meV left. The size correction (after Kumagai and Oba) uses a static permittivity of 9.5 to 9.8 by axis.", "Only the nearest neighbours are listed, so longer bonds may be left out.", "The remaining notes are on the crystal's structure and ground state.", "r²SCAN puts Cu's and Ag's filled d levels too high, so such a compound's gap is typically 0.6 to 1.1 eV too narrow, and can close."], "caution": "Some of these results are doubtful; see the notes after them.", "values": {"host_band_gap_eV": 2.04, "stable_charges": [0, -1], "further_charges_may_be_stable": true, "transition_levels": [{"charges": "0/-1", "above_valence_band_eV": null, "below_conduction_band_eV": null}]}, "structure": {"cell": {"a": 5.454, "c": 10.958}, "sites": [["Cu", "2a", 0, 0, 0], ["Zn", "4d", 0, 0.5, 0.25], ["In", "2b", 0, 0, 0.5], ["S", "8i", 0.2362, 0.2362, 0.1286]], "relaxed_in": "r²SCAN", "starting_structure": "a calculated one from the Materials Project"}, "ground_state": {"method": "r²SCAN", "program": "our DFT code", "energy_above_hull_meV_per_atom": 5, "magnetic_order": "none"}, "notes_on_the_results": {"notes": ["VASP then ran HSE06 on two of the defect's structures and on the perfect cell, with the atoms held. Those are the states that were stable in r²SCAN or might become so, and the hybrid hasn't tested any other charge. The valence-band top is the perfect cell's highest level, moved by HSE06's own step from its k-point to the true top, and the gap of 2.0 eV is HSE06's by our DFT code. The step from the perfect cell's highest filled level to the valence-band top is 0.26 eV, by two HSE06 runs in our DFT code on r²SCAN's structures: the perfect supercell at its one k-point, and the crystal's own cell on a k-mesh. Having only one k-point shifts that level, usually downwards through the exact exchange, and counting the step from it cancels that error.", "As the Fermi level rises through the gap, the defect's charge goes from 0 to −1. (0/−1) isn't settled: at a charge of 0, the study in r²SCAN, with self-interaction taken out, traps its hole, and the hybrid binds it less than that study does, and by under 0.6 eV if at all, on a structure from that study. It isn't known whether the defect can turn positive.", "Counting from the valence-band top, the study from r²SCAN's energies, in the same gap, has (0/−1) at 0.39 eV. That study's energy at a charge of 0 isn't plain r²SCAN's, whose self-interaction tends to spread a carrier. The trapped hole's energy is taken from its orbital, as calculated in the same structure without that carrier.", "At a charge of −1, it has 4 S at 2.36 Å, where In had 4 S at 2.48 Å.", "With self-interaction taken out, the study in r²SCAN traps a hole 0.39 eV from the valence-band top, at a charge of 0. Methods can differ by half an eV or more on such a carrier, even on one structure.", "These further numbers aren't settled. A state at a charge of 0 isn't counted, since a carrier is bound less than in r²SCAN with its self-interaction taken out. If it is counted, then by HSE06's own states, at 0 and −1, (0/−1) lies 0.21 eV above the valence-band top.", "No starting structure put a second hole into the first one's distortion, so a state with two may lie lower than any here, which would deepen its level or add one."]}, "run_times": {"this_property": ["Our DFT code, r²SCAN single point (8 atoms, 75 k-points): 5 s on 4 vCPUs (Intel Xeon 6975P-C).", "Our DFT code, HSE06 single point (8 atoms, 5×5×5 k-mesh): 33 s on 16 vCPUs (AMD EPYC).", "Our DFT code, r²SCAN single point with band energies (8 atoms, 147 k-points, bands at 4 k-points): 5 s on 4 vCPUs (Intel Xeon 6975P-C).", "Our DFT code, r²SCAN DFPT Γ-point phonons, permittivity and Born charges with their ground state (8 atoms, 147 k-points, further k-points of its own for the field's response): 79 s on 4 vCPUs (Intel Xeon 6975P-C).", "pydefect, finite-size charge corrections, 11 runs: 2 s each on 4 vCPUs, summing to 22 s.", "Our DFT code, HSE06 single point of the perfect supercell for the step to the valence-band top (48 atoms, 1 k-point): 30 s on 16 vCPUs (Intel Xeon).", "Our DFT code, HSE06 single point with band edges for the step to the valence-band top (8 atoms, 125 k-points): 21 s on 16 vCPUs (Intel Xeon).", "Its runs, timed or not, include those on the perfect crystal, and the semilocal search for the defect's structures."]}}